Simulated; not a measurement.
{"formula": "Ca2BiGaO6", "space_group": "P2_1/c", "property": "point defect", "of": {"defect": "Bi on Ga's site"}, "method": {"name": "HSE06 supercell at one k-point, with the atoms held where r²SCAN left them after a search in PBEsol, and corrected for its size", "program": "VASP 6.6.1, with our DFT code for the band gap and the permittivities, and pydefect 0.10.1 for the correction"}, "notes": ["Charges from +2 to 0 were calculated, in a supercell of 80 atoms whose images lie 11.0 Å apart. There, at one mean-value k-point, away from Γ, VASP relaxed ten defect structures with PBEsol, and then, with r²SCAN, the best at each charge that the defect held. A relaxation stops, often at its first step in the second functional, once it is predicted to gain under 4 meV more in the first or 8 meV in the second, and that gain is counted. One that runs out of steps may have up to 50 meV left. The size correction (after Kumagai and Oba) uses a static permittivity of 17 to 24 by axis.", "Only the nearest neighbours are listed, so longer bonds may be left out.", "In such a compound of Bi, HSE06's gap may be too wide as well as too narrow, and the levels' depths err with it.", "The remaining notes are on the crystal's structure and ground state.", "The gap in r²SCAN is typically 20 to 30% too narrow, by our tests."], "caution": "Some of these results are doubtful; see the notes after them.", "structure": {"cell": {"a": 5.487, "b": 5.65, "c": 9.539, "beta": 124.71}, "sites": [["Ca", "4e", 0.2663, 0.0554, 0.7512], ["Bi", "2a", 0, 0, 0], ["Ga", "2d", 0.5, 0, 0.5], ["O", "4e", 0.1553, 0.0369, 0.2575], ["O", "4e", 0.2585, 0.6955, 0.0529], ["O", "4e", 0.3626, 0.2083, 0.0536]], "relaxed_in": "r²SCAN", "starting_structure": "a calculated one from the Alexandria database"}, "values": {"host_band_gap_eV": 2.75, "stable_charges": [2, 1, 0], "further_charges_may_be_stable": true, "transition_levels": [{"charges": "+2/+1", "above_valence_band_eV": null, "below_conduction_band_eV": null}, {"charges": "+1/0", "above_valence_band_eV": null, "below_conduction_band_eV": null}]}, "ground_state": {"method": "r²SCAN", "program": "our DFT code", "energy_above_hull_meV_per_atom": 8, "magnetic_order": "none"}, "notes_on_the_results": {"notes": ["VASP then ran HSE06 on three of the defect's structures and on the perfect cell, with the atoms held. Those are the states that were stable in r²SCAN or might become so, and the hybrid hasn't tested any other charge. The valence-band top is the perfect cell's highest level, moved by r²SCAN's step from its k-point to the true top, and the gap of 2.7 eV is HSE06's by our DFT code. These values leave out spin–orbit coupling, which widens the ground state's gap by 0.02 eV.", "A carrier that is widely spread in r²SCAN isn't shown to be localised in the hybrid. In so small a cell its exchange with itself and the size correction then make its level too deep, so that isn't settled.", "As the Fermi level rises through the gap, the defect's charge goes from +2 to +1, then 0. (+2/+1) isn't settled, and came out 2.33 eV above the valence-band top and 0.41 eV below the conduction-band bottom. (+1/0) isn't settled, and came out 2.37 eV above the valence-band top and 0.37 eV below the conduction-band bottom. No negative state was found to be stable in the gap.", "Counting from the valence-band top, the study from r²SCAN's energies, in the same gap, has (+2/+1) at 2.43 eV; (+1/0) at 2.54 eV.", "At a charge of +2, it has 6 O at 2.08 Å, where Ga had 6 O at 2.00 Å. At a charge of +1, with one unpaired electron and 45% of the atoms' spin on one Bi and six O, it has 6 O at 2.12 Å, where Ga had 6 O at 2.00 Å. At a charge of 0, it has 6 O at 2.17 Å, where Ga had 6 O at 2.00 Å.", "No run was made at a negative charge, since the search stops where PBEsol shows no level of the defect's own for more electrons, so such a state isn't ruled out."], "on_the_method": {"known_error": "This sort of defect wasn't checked systematically, but donors' levels deeper than 0.1 eV were 0.3 eV from measured ones on average, and anion vacancies' 0.5 eV."}}, "run_times": {"this_property": ["Our DFT code, r²SCAN single point (20 atoms, 36 k-points): 17 s on 4 vCPUs (Intel Xeon).", "Our DFT code, HSE06 single point with band energies (20 atoms, 40 k-points, bands at 3 k-points): 2.1 min on 16 vCPUs (Intel Xeon).", "Our DFT code, r²SCAN single point with band energies (20 atoms, 72 k-points, bands at 4 k-points): 31 s on 4 vCPUs (Intel Xeon).", "Our DFT code, r²SCAN DFPT Γ-point phonons, permittivity and Born charges with their ground state (20 atoms, 75 k-points, further k-points of its own for the field's response): 2.8 min on 16 vCPUs (Intel Xeon).", "pydefect, finite-size charge corrections, 9 runs: 2 to 3 s each on 4 vCPUs (AMD EPYC), summing to 20 s.", "Its runs, timed or not, include those on the perfect crystal, and the semilocal search for the defect's structures."]}}